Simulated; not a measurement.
{"fragment": "cyclo[CCCHCHCHCH]", "formula": "C6H4", "face": "Ru(10-15)", "about": "Part of a network of reactions for the thermal atomic layer deposition of Ru on itself. The slab was cut from the crystal at rev-vdW-DF2's lattice (a = 2.711, c = 4.276 Å), and is 7.2 Å thick, with its lowest 50% of atoms held. It has narrow (0001) terraces, between steps of both close-packed sorts. In rev-vdW-DF2's tests of this slab with Cl, CO and an adatom, a finer k-mesh than the energies' moved an energy of adsorption by up to 0.01 eV (0.6%), a wider cell (where the site was the same) by 0.01 eV (0.6%), and more held layers by 0.13 eV (7.0%), where the percentages are of those energies' mean size.", "method": "Plane-wave PAW DFT. rev-vdW-DF2 made the structures and vibrations, from starts that learned potentials proposed, and r²SCAN+rVV10, optB88-vdW and RPBE are single points on those structures. optB88-vdW is close kin to rev-vdW-DF2, so their agreement shows little, and RPBE has no dispersion, so it binds large fragments too weakly. A star marks what is adsorbed. Each fragment is alone in its cell on a clean face, where a film that grows is crowded and rough. Energies are electronic, with no zero-point energy unless they say so. The slab is Ru80, with its lowest 40 atoms held, in a cell of 1.35 nm² by 25 Å, with a dipole correction. Its k-mesh is 2×2 shifted for structures and 3×3 for energies, which are extrapolated from a Gaussian smearing of 0.2 eV. Each energy had a search for lower electronic states. rev-vdW-DF2's also tested for a magnet, and the other methods have spin only where it found one. Free molecules and solids were relaxed in rev-vdW-DF2 too, in cells and meshes of their own, and each method has one cutoff for them and the slab. Atoms count as bonded within 1.22 times the sum of their covalent radii plus 0.1 Å, and hollows of different stacking aren't told apart. Wavenumbers are with the slab held still, so by the reduced mass the stretch of a bond to one of its atoms is too low, by up to about half where that atom is much the lighter.", "search": "The learned potential PET-MAD relaxed 112 starts, which were made by docking it at random sites. It then tried 96 changes to the lowest. Another learned potential relaxed 144 more starts. DFT relaxed 5 of the proposed structures.", "known_errors": ["Against 9 binding energies of H, O and small molecules on Ru, Rh and Ir, derived from measurements, the mean absolute error was 0.33 eV (29% of the mean size) in rev-vdW-DF2, 0.49 (43%) in r²SCAN+rVV10, 0.33 (29%) in optB88-vdW and 0.29 (25%) in RPBE. In rev-vdW-DF2, all of them were too strong. RPBE's error is mostly that of NH₃ and two alkanes, which it binds too weakly or not at all. In rev-vdW-DF2, 7 differences between them of over 0.2 eV (0.61 on average) were 25% off, and 100% had the right sign. So rev-vdW-DF2 missed our pass mark (0.2 eV and 25%, with differences under 50% off and 85% right in sign). Trends between faces are barely tested. No measured case had a halogen, a precursor or a large ligand, or was on Mo or a compound.", "A random 75 early fragments were searched again, about three times as hard and from another seed. In rev-vdW-DF2 that found a state over 0.1 eV lower (3% of a mean formation energy) in 6 of them, by at most 0.8 eV. The larger ones among them had had about 50 to 65 starts on PET-MAD, where later ones have 112."], "first_starts_that_became_something_else_on_PET-MAD": {"cyclo[CCCHCCHCH]* + H*": 4, "CHCHCHCHCC*": 1}, "formation_energy_eV": {"reaction": "6 CH4(g) → cyclo[CCCHCHCHCH]* + 10 H2(g)", "rev-vdW-DF2": 4.91, "r²SCAN+rVV10": 5.63, "optB88-vdW": 5.07, "RPBE": 7.18, "range": "2.27 eV, 40% of their mean size (0.72 eV without RPBE)", "signs": "agree"}, "in_rev-vdW-DF2": {"bonded": "C to 2 Ru (×2); C to 1 Ru (×4)", "bonds_to_the_slab_Å": {"C1–Ru(s)": [2.05, 2.36], "C2–Ru(s)": [2.05, 2.36], "C3–Ru(s)": [2.16], "C5–Ru(s)": [2.27], "C7–Ru(s)": [2.27], "C9–Ru(s)": [2.16]}, "own_bonds_Å": {"C1–C2": 1.43, "C2–C3": 1.45, "C3–C5": 1.43, "C5–C7": 1.45, "C1–C9": 1.45, "C7–C9": 1.43}, "bader_charge_e": -0.74, "bader_charges_e": {"C1": -0.26, "C2": -0.26, "C3": -0.11, "C5": -0.1, "C7": -0.1, "C9": -0.11}, "work_function_eV": {"clean": 4.87, "with_it": 4.52}, "d_band_centre_of_the_bonded_atoms_when_clean_eV": -1.49, "largest_move_of_a_slab_atom_Å": 0.15, "wavenumbers_cm-1": "135 198 225 291 301 326 396 489 592 595 622 735 776 805 845 910 940 956 1012 1103 1110 1256 1301 1302 1384 1394 3052 3057 3063 3073", "poses_and_their_eV_above_it_on_the_structures_mesh": [["C to 2 Ru (×2); C to 1 Ru (×4)", 0.0], ["C to 2 Ru (×2); C to 1 Ru (×4)", 0.04], ["C to 2 Ru; C to 3 Ru; C to 1 Ru (×4)", 0.1]], "structure_Å": "C1 0.00 0.00 0.55; C2 -0.16 1.42 0.55; C3 0.59 2.25 1.48; H4 0.21 3.22 1.78; C5 1.70 1.63 2.16; H6 2.25 2.21 2.91; C7 1.85 0.20 2.16; H8 2.52 -0.25 2.90; C9 0.91 -0.64 1.48; H10 0.74 -1.68 1.78; Ru(s) 0.82 0.81 -1.51; Ru(s) -1.25 -0.80 -0.86; Ru(s) -1.55 1.94 -0.86; Ru(s) 2.26 2.41 0.11; Ru(s) 2.56 -0.44 0.11"}, "run_times": ["a search for a fragment's poses with the learned potential PET-MAD (90 atoms): 758 s on 16 vCPUs (Intel Xeon).", "relaxations with a learned potential, and not DFT (90 atoms): 30 s on one shared H100.", "rev-vdW-DF2 relaxation of a slab, 6 runs (80 to 90 atoms): 45 to 1,509 s each on 16 vCPUs (AMD EPYC, Intel Xeon).", "rev-vdW-DF2 single point on a slab, with a search for lower electronic states, 3 runs (80 to 90 atoms): 31 to 753 s each on 16 vCPUs (AMD EPYC, Intel Xeon).", "r²SCAN+rVV10 single point on a slab, with a search for lower electronic states, 2 runs (80 to 90 atoms): 170 to 186 s each on 16 vCPUs (AMD EPYC).", "optB88-vdW single point on a slab, with a search for lower electronic states, 2 runs (80 to 90 atoms): 45 to 95 s each on 16 vCPUs (AMD EPYC, Intel Xeon).", "RPBE single point on a slab, with a search for lower electronic states, 2 runs (80 to 90 atoms): 39 to 55 s each on 16 vCPUs (AMD EPYC).", "rev-vdW-DF2 force constants of an adsorbate by finite differences in the DFT code, 2 runs (90 atoms): 1,377 to 1,444 s each on 16 vCPUs (Intel Xeon)."]}